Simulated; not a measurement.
{"formula": "LaPdAs", "space_group": "P-6m2", "property": "relaxed structure and formation energy", "method": {"name": "r²SCAN", "program": "dft", "known_error": "On compounds other than oxides and halides in our tests, it missed measured formation enthalpies by 0.06 eV per atom and volumes by 1.6% on average. Its competing phases and elements may have used any of our builds. Put on one zero, their energies agreed within 0.13 meV per atom in nine of ten, but about one magnetic run in fifty ended in another state."}, "notes": ["A learned potential took the relaxation's first steps, and DFT finished it. No distortion of lower symmetry was looked for, except any that an order of spins or orbitals brings, so the crystal may be unstable against one.", "The hull is built from a list of measured and predicted phases of these elements, in the same method. Most of those were relaxed by a learned potential and then loosely by DFT, which in a few left the potential's cell as it was.", "In our tests the cohesive energies of 22 transition metals missed by 0.4 eV per atom on average, and a compound carries its elements' errors in proportion.", "The states at the Fermi level are averaged over about 0.1 eV.", "The formation energy is relative to double hcp La, fcc Pd (ferromagnetic in r²SCAN, unlike the real metal; the moments lower that metal by about 10 meV per Pd atom) and black As (not its usual form)."], "caution": "Some of these results are doubtful; see the notes after them.", "values": {"formation_energy_eV_per_atom": -1.38, "energy_above_hull_meV_per_atom": 18, "cohesive_energy_eV_per_atom": 5.01, "band_gap_eV": 0.0, "states_at_fermi_level_per_eV_per_atom": 0.26, "unenhanced_sommerfeld_coefficient_mJ_per_K2_per_mol_of_atoms": 0.62, "density_g_per_cm3": 7.87, "volume_Å3_per_atom": 22.53, "magnetic_order": "none", "dimensions_of_bonding": 3, "is_polar": false, "nearest_neighbours_Å": {"Pd–As": 2.53, "La–As": 3.25}, "neighbours": {"La": "6 As at 3.25 Å and 6 Pd at 3.25 Å [LaAs₆ trigonal prism]", "Pd": "3 As at 2.53 Å and 6 La at 3.25 Å [PdAs₃ trigonal plane]", "As": "3 Pd at 2.53 Å and 6 La at 3.25 Å"}, "lowest_mixture_of_other_formulas": [{"formula": "La2PdAs2", "space_group": "P6_3/mmc", "share_of_atoms": 0.714, "formation_energy_eV_per_atom": -1.572, "structure_is_from": "Alexandria"}, {"formula": "La2Pd8As", "space_group": "Amm2", "share_of_atoms": 0.175, "formation_energy_eV_per_atom": -0.758, "structure_is_by_analogy": true}, {"formula": "LaPd4As2", "space_group": "P4_2/mnm", "share_of_atoms": 0.111, "formation_energy_eV_per_atom": -0.829, "structure_is_from": "Alexandria"}], "energy_above_that_mixture_meV_per_atom": -33}, "structure": {"cell": {"a": 4.382, "c": 4.064}, "sites": [["La", "1a", 0, 0, 0], ["Pd", "1d", "1/3", "2/3", 0.5], ["As", "1f", "2/3", "1/3", 0.5]], "relaxed_in": "r²SCAN", "before_relaxation": {"source": "a calculated one from the Alexandria database", "space_group": "P-6m2", "cell": {"a": 4.403, "c": 4.06}, "sites": [["La", "1a", 0, 0, 0], ["Pd", "1d", "1/3", "2/3", 0.5], ["As", "1f", "2/3", "1/3", 0.5]]}}, "notes_on_the_results": {"notes": ["Through its 6 As, La shares faces with 2 La, edges with 6 La and 6 Pd, and corners with 12 La (La–As–La 134°) and 6 Pd. Through its 3 As, Pd shares edges with 6 La, and corners with 6 La and 6 Pd (Pd–As–Pd 120°).", "The crystal lies 18 meV per atom above another structure of this formula, one from the Materials Project in space group P6_3/mmc. That structure has a formation energy of −1.398 eV per atom and 22.5 Å³ per atom, and is listed with 6 atoms in its primitive cell. On its own mesh of k-points, that structure's gap is zero in r²SCAN.", "No lower state came from starting with parallel spins.", "Its electrons could fill whole bands, but these overlap the next by at least 0.75 eV."]}, "run_times": {"relaxation_and_ground_state": ["r²SCAN single point, 4 runs (3 atoms): from 6 s (162 k-points, spin-polarised) to 8 s (576 k-points, spin-polarised, light settings) on 4 vCPUs (Intel Xeon), summing to 26 s.", "r²SCAN relaxation (3 atoms, 9×9×9 k-mesh, 5 steps): 9 s on 4 vCPUs (Intel Xeon).", "r²SCAN relaxation (3 atoms, 3,600 k-points, 4 steps): 8 s on 16 vCPUs (AMD EPYC).", "r²SCAN single point with band energies (3 atoms, 810 k-points, bands at 255 k-points): 8 s on 4 vCPUs (Intel Xeon).", "Together these used 5.0 vCPU-minutes."]}}